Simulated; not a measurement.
{"formula": "Ga2SnTe4", "space_group": "Cccm", "property": "effective masses", "method": {"name": "r²SCAN+rVV10 without spin–orbit coupling or phonons, as the bare bands' conductivity masses, averaged over each edge's carriers at 300 K", "program": "The DFT code and BoltzTraP2 26.3.1", "known_error": "In our tests against HSE06 with spin–orbit coupling, r²SCAN's mean masses were 8% off for the electrons of 12 semiconductors and 13% off for the holes of nine, which were mostly too light."}, "notes": ["A carrier's mass is the harmonic mean over directions.", "The distance to the next band is the least at one k-point, among the states within 0.1 eV of the edge.", "Spin–orbit coupling on its heavy atoms can change the masses markedly.", "Spin–orbit coupling splits a degenerate valence top, and can make the holes' density-of-states mass lighter.", "Coordinates of k are in the reciprocal axes of the conventional cell.", "The remaining notes are on the crystal's structure and ground state.", "Without spin–orbit coupling, a narrow gap in r²SCAN+rVV10 of a compound of Sb, Te, Hg or Tl can be too wide as well as too narrow.", "With spin–orbit coupling a gap in r²SCAN+rVV10 is usually too narrow, so it needn't be nearer the real one than the gap without."], "structure": {"cell": {"a": 6.729, "b": 11.336, "c": 11.363}, "sites": [["Ga", "8l", 0.0017, 0.26, 0], ["Sn", "4a", 0, 0, 0.25], ["Te", "8k", 0.25, 0.25, 0.1794], ["Te", "8l", 0.2345, 0.9284, 0]], "relaxed_in": "r²SCAN+rVV10", "starting_structure": "a calculated one from the Alexandria database"}, "values": {"electron_mass_mₑ": 0.2, "electron_masses_by_direction_mₑ": {"along c": 0.17, "along a": 0.2, "along b": 0.24}, "electron_density_of_states_mass_mₑ": 0.41, "effective_density_of_conduction_states_at_300_K_per_cm3": 6.5e+18, "conduction_bottom_at": "near k = (0.27, 1, 0)", "distance_to_the_next_conduction_band_eV": 0.37, "hole_mass_mₑ": 0.58, "hole_masses_by_direction_mₑ": {"along b": 0.42, "along c": 0.6, "along a": 0.88}, "hole_density_of_states_mass_mₑ": 1.2, "effective_density_of_valence_states_at_300_K_per_cm3": 3.1e+19, "valence_top_at": "zone-boundary point k = (0, 0, 0.5)", "distance_to_the_next_valence_band_eV": 0.0}, "ground_state": {"method": "r²SCAN+rVV10", "program": "dft", "energy_above_hull_meV_per_atom": 43, "magnetic_order": "none"}, "notes_on_the_results": {"notes": ["Two bands meet at the valence top, to within 5 meV."]}, "run_times": {"this_property": ["r²SCAN+rVV10 single point with band energies, 6 runs (14 atoms, 48 k-points): from 9 s (bands at 32 k-points) to 35 s (bands at 320 k-points) on 16 vCPUs (AMD EPYC), summing to 2.6 min.", "BoltzTraP2, band interpolation and Boltzmann transport (14 atoms, 6 bands, 668 irreducible k-points): 14 s on 4 vCPUs (AMD EPYC).", "Together these used 43 vCPU-minutes."]}}